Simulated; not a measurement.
{"formula": "Fr2LiAmCl6", "space_group": "Fm-3m", "property": "relaxed structure and formation energy", "method": {"name": "r²SCAN+rVV10", "program": "dft", "known_error": "On compounds of Pa to Cm in our tests, with or without rVV10, it missed over 50 measured formation enthalpies by 0.07 to 0.08 eV per atom and 147 volumes by 2.2% on average."}, "notes": ["DFT took every step of the relaxation. No distortion of lower symmetry was looked for, except any that an order of spins or orbitals brings, so the crystal may be unstable against one.", "The density takes Am's mass number as 243.", "A partly filled 5f shell has several states in r²SCAN, and a calculation can end in one that is up to 0.1 eV per atom above the lowest, with another gap and another ranking of the magnetic orders. In our tests against measurement, r²SCAN bound trivalent americium too weakly, by about 0.8 eV for each Am atom, and tetravalent by 0.4. So it can make americium divalent where it really isn't.", "The moments on americium are the spins alone, without the orbital moment. In trivalent americium, the usual kind, the orbital moment cancels the spin, so americium may really have no moment.", "Francium and americium have no stable isotopes, so this crystal is radioactive.", "r²SCAN+rVV10 can choose the wrong magnetic order, or give one to a crystal that really has none."], "caution": "Some of these results are doubtful; see the notes after them.", "values": {"formation_energy_eV_per_atom": -2.356, "band_gap_eV": 0.57, "gap_is_direct": false, "least_direct_gap_eV": 0.62, "density_g_per_cm3": 5.12, "volume_Å3_per_atom": 29.49, "magnetic_order": "ferromagnetic", "kind_of_order_is_decided_in_this_method": false, "net_moment_μB_per_formula_unit": 6.0, "dimensions_of_bonding": 3, "is_polar": false, "nearest_neighbours_Å": {"Li–Cl": 2.58, "Am–Cl": 2.7, "Fr–Cl": 3.74}, "neighbours": {"Fr": "12 Cl at 3.74 Å [FrCl₁₂ cuboctahedron]", "Li": "6 Cl at 2.58 Å [LiCl₆ octahedron]", "Am": "6 Cl at 2.70 Å [AmCl₆ octahedron]", "Cl": "1 Li at 2.58 Å, 1 Am at 2.70 Å and 4 Fr at 3.74 Å"}}, "structure": {"cell": {"a": 10.566}, "sites": [["Fr", "8c", 0.25, 0.25, 0.25], ["Li", "4a", 0, 0, 0], ["Am", "4b", 0.5, 0.5, 0.5], ["Cl", "24e", 0.2445, 0, 0]], "relaxed_in": "r²SCAN+rVV10", "before_relaxation": {"source": "a guess, made by putting other elements into another crystal's structure, with its cell estimated from like compounds, by learned potentials and a fit to DFT's volumes", "space_group": "Fm-3m", "cell": {"a": 10.675}, "sites": [["Fr", "8c", 0.25, 0.25, 0.25], ["Li", "4a", 0, 0, 0], ["Am", "4b", 0.5, 0.5, 0.5], ["Cl", "24e", 0.2447, 0, 0]]}}, "notes_on_the_results": {"notes": ["Through its 6 Cl, Li shares corners with 6 Am. Through its 6 Cl, Am shares corners with 6 Li. That count leaves out Fr.", "The formation energy is relative to bcc Fr (a calculated form, as the solid has never been made), bcc Li, double hcp Am (antiferromagnetic in r²SCAN+rVV10, unlike the real metal) and Cl₂ molecules.", "No energy above the hull was calculated in this method.", "The magnetic order is undecided, since the lowest states are too close to rank with confidence. The spins lie 7.4 Å or more apart and hardly couple, so they would be paramagnetic at all but the lowest temperatures.", "An order of the f orbitals strains the crystal by up to 0.8% and shifts atoms by up to 0.02 Å, which is averaged out in the structure that is given.", "Both edges of the gap belong to the majority spin. The least direct gap within one spin lies at L. r²SCAN puts the filled 5f levels of americium too high and the empty ones too low, so the real gap may be much wider than r²SCAN's, as it was by 1.5 to 2 eV in our tests of three dioxides. Spin–orbit coupling, which is left out, splits the 5f bands of americium, and may change the band gap markedly.", "The f electrons can settle in several states here, and a plain start needn't reach the lowest. So after a first relaxation and search of the magnetic orders, the DFT code searched for it, on coarse settings and with no symmetry imposed. The r²SCAN+rVV10 structure and order were then found again, starting from that search's orbitals, which have less symmetry than the structure that is given, as the final ones may. A lower state may still exist, as in a larger cell. Each search of the orbitals was also tried with a negligible U, of 10⁻⁶ eV, which can change where it ends. The crystal isn't compared with competing phases, since their orbitals weren't searched in that way. The ground state wasn't run with spin–orbit coupling."]}, "run_times": {"relaxation_and_ground_state": ["r²SCAN+rVV10 single point, 21 runs (spin-polarised): from 39 s (10 atoms, 4×4×4 k-mesh, light settings) to 7.7 min (10 atoms, 128 k-points) on 4 vCPUs (Intel Xeon), summing to 49 min.", "r²SCAN+rVV10 single point, 9 runs (spin-polarised): from 29 s (20 atoms, 32 k-points, light settings) to 2.3 min (20 atoms, 64 k-points) on 16 vCPUs (Intel Xeon), summing to 9.8 min.", "r²SCAN+rVV10 relaxation, 8 runs (spin-polarised): from 67 s (10 atoms, 5×5×5 k-mesh, 5 steps) to 8.3 min (20 atoms, 32 k-points, 8 steps) on 16 vCPUs (Intel Xeon), summing to 33 min.", "r²SCAN+rVV10 relaxation, 3 runs (10 atoms, spin-polarised): from 11 min (4×4×4 k-mesh, 4 steps) to 13 min (5×5×5 k-mesh, 2 steps) on 4 vCPUs (Intel Xeon), summing to 36 min.", "r²SCAN+rVV10 search for the lowest filling of the orbitals, 6 runs (spin-polarised, light settings): from 25 s (10 atoms, 2×2×2 k-mesh) to 4.0 min (20 atoms, 4 k-points) on 4 vCPUs (Intel Xeon), summing to 11 min.", "r²SCAN+rVV10 single point with band energies, 3 runs (10 atoms, 128 k-points, spin-polarised): from 5.6 min (bands at 11 k-points) to 8.4 min (bands at 55 k-points) on 4 vCPUs (Intel Xeon), summing to 21 min.", "Together these used 19 vCPU-hours."]}}